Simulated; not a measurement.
{"formula": "CeB4O6(OH)2Cl", "space_group": "Cc", "property": "band gap and magnetic moments under pressure", "method": {"name": "r²SCAN+U (U = 1 eV on Ce), from cells of slightly less and more volume with the shape and atoms relaxed, at 0 K", "program": "dft", "known_error": "In our tests of r²SCAN on nine mostly stiff crystals without moments, the gap's dE/d ln V was on average 1.0 eV from the measured one and its dE/dP 7 meV per GPa, though a soft crystal's error per GPa can be many times that, and those tests say nothing of a magnet's slopes."}, "notes": ["The remaining notes are on the crystal's structure and ground state.", "In our tests on UO₂, CeO₂ and CeF₃, the gap in r²SCAN+U was about 1 to 3 eV too narrow (against the measured gaps in Chen and Kaltsoyannis, J. Phys. Chem. C 126, 11426, 2022; Lukens et al., Chemical Science, 2023; and Itoh et al., Journal of Luminescence, 2009).", "r²SCAN+U can choose the wrong magnetic order, or give one to a crystal that really has none."], "caution": "Some of these results are doubtful; see the notes after them.", "values": {"gap_slope_with_pressure_meV_per_GPa": -1.2, "gap_slope_with_log_volume_eV": 0.1, "least_direct_gap_slope_with_log_volume_eV": 0.11, "log_moment_slope_with_log_volume": 0.02, "hydrostatic_bulk_modulus_GPa": 79.5}, "structure": {"cell": {"a": 6.514, "b": 11.227, "c": 9.753, "beta": 105.06}, "sites": [["Ce", "4a", 0, 0.2058, 0], ["H", "4a", 0.0647, -0.008, 0.1945], ["H", "4a", 0.198, 0.2072, 0.657], ["B", "4a", 0.1538, 0.0955, 0.3708], ["B", "4a", 0.3134, 0.4459, 0.9194], ["B", "4a", 0.3996, 0.2435, 0.8476], ["B", "4a", 0.4702, 0.0333, 0.9374], ["O", "4a", 0.0162, 0.0161, 0.4306], ["O", "4a", 0.1102, 0.0736, 0.2161], ["O", "4a", 0.1159, 0.2179, 0.3995], ["O", "4a", 0.1872, 0.4631, 0.4506], ["O", "4a", 0.2457, 0.3346, 0.8773], ["O", "4a", 0.3487, 0.2233, 0.6936], ["O", "4a", 0.3534, 0.1352, 0.9205], ["O", "4a", 0.3786, 0.0748, 0.442], ["Cl", "4a", 0.3639, 0.3243, 0.193]], "relaxed_in": "r²SCAN+U (U = 1 eV on Ce)", "starting_structure": "a measured one from the Crystallography Open Database"}, "ground_state": {"method": "r²SCAN+U", "program": "dft", "energy_above_hull_meV_per_atom": 0, "band_gap_eV": 2.0, "magnetic_order": "ferromagnetic", "kind_of_order_is_decided_in_this_method": false}, "notes_on_the_results": {"notes": ["With 2% less and more volume (steps of 0.02 in ln V), and the shape and atoms relaxed, in the same magnetic order, the pressure changes by +1.66 and −1.52 GPa, which is a bulk modulus of 79.5 GPa. Each 1% of volume changes a by 0.25%, b by 0.23% and c by 0.50%, and the angles too.", "The r²SCAN+U gap changes by −2 meV when squeezed and by +2 meV when stretched, so dE/d ln V is 0.10 eV and dE/dP is −1.2 meV per GPa.", "The gap stays direct, so the least direct gap has nearly the same slope.", "The integral of the spin density's size, which is 0.07 μB per atom, changes by −0.03% when squeezed and by +0.04% when stretched, so d ln m/d ln V is 0.02. The net moment doesn't change.", "A slope of under 1 eV in the volume is within the method's error, so even its sign is unsure.", "The remaining notes are on the crystal's structure and ground state.", "The magnetic order is undecided, since the lowest states are too close to rank with confidence."]}, "run_times": {"this_property": ["r²SCAN+U relaxation in a fixed cell, 7 runs (32 atoms, 135 k-points, spin-polarised): from 6.0 min (3 steps) to 27 min (8 steps) on 16 vCPUs (AMD EPYC), summing to 1.7 h.", "r²SCAN+U single point with band energies, 3 runs (32 atoms, 135 k-points, bands at 59 k-points, spin-polarised): 2.3 to 3.9 min each on 16 vCPUs (AMD EPYC), summing to 9.1 min.", "Together these used 30 vCPU-hours."]}}